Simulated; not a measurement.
{"formula": "GaAsO4", "space_group": "C222_1", "property": "surface energy and band edges", "of": {"face": "(0 0 1)", "termination": "half a plane of Ga, with O at 0.37 Å beneath it as cut"}, "method": {"name": "r²SCAN on a slab, with HSE06 for the band edges that are marked so", "program": "dft", "known_error": "In our tests on ten faces, ionisation energies were on average 0.4 eV off in HSE06 and 0.8 in r²SCAN, and up to 1.1 and 1.7 too low (MgO), and seven faces' affinities 0.3 and 0.4 eV off on average, and up to 0.9 and 1.2; the surface energy is untested."}, "notes": ["The cut parts groups that share a corner in the crystal, and leaves the bridging O on only one of them. Such a face may bond again in a way that wasn't found, and lie much lower.", "The band edges are the crystal's own, and leave out the face's states in the gap.", "The cut leaves half of one plane on each side, and a face that ends in a whole plane can have very different values.", "The cut breaks 8.0 Ga–O (1.83 Å) bonds per nm², for the two new faces together.", "The slab is bare and stoichiometric. A learned potential (PET-OMat) chose its cut and starting positions, from which r²SCAN relaxed it, with its middle held. A reconstruction may have been missed.", "The remaining notes are on the crystal's structure and ground state.", "A real form can lie above another if it is made at high pressure or temperature. DFT can also misrank two forms, as r²SCAN puts rutile above anatase, and hcp Co above bcc.", "The gap in r²SCAN is typically 20 to 30% too narrow, by our tests."], "caution": "Some of these results are doubtful; see the notes after them.", "structure": {"cell": {"a": 7.045, "b": 7.067, "c": 7.144}, "sites": [["Ga", "4a", 0.1755, 0, 0], ["As", "4b", 0, 0.3291, 0.25], ["O", "8c", 0.0215, 0.2025, 0.0515], ["O", "8c", 0.1922, 0.4671, 0.282]], "relaxed_in": "r²SCAN", "starting_structure": "a calculated one from the Materials Project", "slab": {"atoms": 72, "thickness_A": 21.4, "surface_cell": {"a": 7.05, "b": 7.07, "gamma": 90.0}}}, "values": {"surface_energy_J_per_m2": 1.23, "ionisation_energy_eV": 8.91, "electron_affinity_eV": 4.75, "ionisation_energy_hse06_eV": 9.83, "electron_affinity_hse06_eV": 4.38, "gap_at_face_eV": 3.54, "filled_surface_states_above_valence_top_eV": 0.63, "tensile_surface_stress_averaged_over_directions_N_per_m": -1.2, "outer_atoms_move_out_from_slab_middle_A": {"Ga": -1.2}}, "ground_state": {"method": "r²SCAN", "program": "dft", "energy_above_hull_meV_per_atom": 13, "magnetic_order": "none"}, "notes_on_the_results": {"notes": ["Relaxing moves O atoms by up to 1.8 Å, so the values are of a face that has rearranged, and may no longer end as it was cut.", "The remaining notes are on the crystal's structure and ground state.", "The crystal lies 13 meV per atom above another structure of this formula, a measured one (COD 1518033) in space group P3_121."]}, "run_times": {"this_property": ["The learned potential PET-OMat, first guess at the structure, which DFT may not use (12 atoms): 10 s on 4 vCPUs (AMD EPYC).", "The learned potential PET-OMat, screening and relaxations of candidate slabs, 3 runs (at most 128 atoms): from 98 s (1 face) to 8.1 min (12 faces) on 16 vCPUs, summing to 12 min.", "r²SCAN relaxation in a fixed cell, 6 runs (cell with vacuum): from 32 s (60 atoms, 6 k-points, 6 steps) to 65 s (72 atoms, 9 k-points, 9 steps) on 16 vCPUs (AMD EPYC), summing to 4.5 min.", "r²SCAN single point, 7 runs (cell with vacuum): from 13 s (36 atoms, 15 k-points) to 32 s (60 atoms, 15 k-points) on 16 vCPUs (AMD EPYC), summing to 2.5 min.", "r²SCAN single point, 5 runs: from 8 s (12 atoms, 75 k-points) to 26 s (48 atoms, 4 k-points, cell with vacuum) on 4 vCPUs (AMD EPYC), summing to 84 s.", "r²SCAN single point with band energies, 3 runs (cell with vacuum): from 61 s (72 atoms, 9 k-points, bands at 16 k-points) to 66 s (84 atoms, 6 k-points, bands at 14 k-points) on 16 vCPUs (AMD EPYC), summing to 3.2 min.", "r²SCAN single point with band energies, 2 runs (12 atoms, bands at 1 k-point): 6 s (32 k-points) and 7 s (45 k-points) on 4 vCPUs (AMD EPYC).", "HSE06 single point with band energies (12 atoms, 32 k-points, bands at 1 k-point): 25 s on 16 vCPUs (Intel Xeon).", "HSE06 single point, 3 runs (cell with vacuum): from 53 s (36 atoms, 6 k-points) to 84 s (60 atoms, 4 k-points) on 16 vCPUs (AMD EPYC), summing to 3.2 min.", "Together these used 7.0 vCPU-hours.", "These runs were for 3 cuts of its faces together."]}}